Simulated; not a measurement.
{"formula": "TlRu2O8", "space_group": "C2/m", "property": "magnetic ground state among collinear orders", "method": {"name": "r²SCAN", "program": "dft", "known_error": "On oxides and halides that come out as metals without a U in our tests, it told rightly whether a magnet has a net moment or is an antiferromagnet in 25 of 44, and gave moments to 32 of 38 that have no magnetic order. Its competing phases and elements may have used any of our builds. Put on one zero, their energies agreed within 0.13 meV per atom in nine of ten, but about one magnetic run in fifty ended in another state."}, "notes": ["The moments are spins alone, and a site's is that within a sphere whose radius is about 0.4 of its atom's shortest bond.", "A label such as O1 counts that element's sites, in the structure's order.", "The values with spin–orbit coupling rest on a further run, with no atom moved and the spins started along c. All the others leave it out.", "The polarisation is averaged over about 0.1 eV.", "Without a U, r²SCAN can turn an insulating oxide or halide with moments into a metal.", "r²SCAN can give a metal moments that are too large, or that the real one lacks, and can choose the wrong order."], "caution": "Some of these results are doubtful; see the notes after them.", "values": {"magnetic_order": "ferromagnetic", "kind_of_order_is_decided_in_this_method": true, "net_moment_μB_per_formula_unit": 1.0, "magnetisation_T": 0.062, "site_moments_μB": {"Ru": 0.2, "O1": 0.04, "O2": 0.03, "O3": 0.04}, "spin_polarisation_at_fermi_level_percent": 96, "with_spin_orbit": {"sizes_of_spin_moments_μB": {"Ru": 0.2}, "net_spin_moment_μB_per_formula_unit": 0.99}, "without_it_on_the_same_k_points": {"sizes_of_spin_moments_μB": {"Ru": 0.2}, "net_spin_moment_μB_per_formula_unit": 1.0}, "list_of_orders": [{"order": "parallel spins", "energy_meV_per_magnetic_atom": 0}, {"order": "spins opposed in half of the Ru–Ru pairs at 4.12 Å, none at 4.37 Å and half at 4.81 Å", "energy_meV_per_magnetic_atom": 9.2}, {"order": "spins opposed in none of the Ru–Ru pairs at 4.12 Å, none at 4.37 Å and all at 4.81 Å", "energy_meV_per_magnetic_atom": 12.5}, {"order": "spins opposed in none of the Ru–Ru pairs at 4.12 Å, all at 4.37 Å and none at 4.81 Å", "energy_meV_per_magnetic_atom": 12.6}, {"order": "spins opposed in all of the Ru–Ru pairs at 4.12 Å, all at 4.37 Å and none at 4.81 Å", "energy_meV_per_magnetic_atom": 14.7}]}, "structure": {"cell": {"a": 10.647, "b": 5.481, "c": 6.874, "beta": 110.98}, "sites": [["Tl", "2a", 0, 0, 0], ["Ru", "4i", 0.213, 0, 0.6971], ["O", "4i", 0.1619, 0, 0.4307], ["O", "4i", 0.3839, 0, 0.8069], ["O", "8j", 0.1489, 0.2456, 0.782]], "relaxed_in": "r²SCAN", "starting_structure": "a calculated one from the Alexandria database"}, "ground_state": {"method": "r²SCAN", "program": "dft", "energy_above_hull_meV_per_atom": 92}, "notes_on_the_results": {"notes": ["By their coarse meshes of k-points, the list's energies can be several meV off.", "This is the lowest state found from 14 collinear starts. The list's distances and energies, per Ru, are from rougher runs with fewer k-points, on the structure relaxed from parallel spins. With the two compared states relaxed and with the full k-points, the best other state lies 8.0 meV per Ru higher. The list leaves out further states, from +13.4 up.", "The ground state's Fermi level lies about 0.3 eV above a gap of about 1.8 eV, with 1 electron between them for every 11 atoms. The minority spin has a gap of 2.13 eV, with the Fermi level within 0.05 eV of its upper edge."]}}